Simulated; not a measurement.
{"formula": "Eu2I3Br", "space_group": "P3m1", "property": "orbital make-up of the electronic states", "method": {"name": "r²SCAN+rVV10, with Löwdin's projections of the states", "program": "our DFT code", "known_error": "In our tests on 61 crystals, our DFT code and VASP agreed within 0.05 eV on a centre and 1 point on a share nine times in ten, but another choice of orbitals often changes a share by 10 to 60% of itself, and typically moves a centre by 0.1 eV, or by 0.3 for an early metal's d and 0.7 for a metal's p."}, "notes": ["Our DFT code projects the states on free atoms' orbitals, made orthogonal by Löwdin's method, and our own script averages over energy, so counts and shares are approximate.", "A shell's centre is the mean energy of the middle 80% of its filled states, over all its element's atoms, and its marks are the means around their 10% and 90% points. Its count includes its share of the bonds, so a formally empty shell has one too.", "Energies are from the valence-band top, and states are counted down to −12 eV, or −17 for Eu 5d, I 5p and Br 4p. A shell may have gaps between its marks, so its centre is a mean and needn't be a level. Weight in a distant band can pull a mark far out, and the centre too.", "The shares of the highest filled and the lowest empty state are means over any states that are degenerate with them. Those within 0.3 eV can differ, since a flatter band nearby can outweigh that state.", "The rest of the states lies in shells that aren't named, such as most elements' outer s, or in no orbital, as between the atoms. Most metals' empty p shells aren't projected on, so their neighbours' counts and shares take in part of that weight.", "The d shell of Eu is wide enough to take in part of the neighbours' states, so its weight in the filled states can be too high.", "These states are calculated without spin–orbit coupling, which would split Br 4p, Eu 4f and I 5p.", "The remaining notes are on the crystal's structure and ground state.", "r²SCAN can make the volume of a compound of divalent Eu 5% too small.", "r²SCAN puts europium's filled 4f states too high, so the real gap may be much wider than r²SCAN's.", "With spin–orbit coupling a gap in r²SCAN+rVV10 is usually too narrow, so it needn't be nearer the real one than the gap without.", "r²SCAN+rVV10 can choose the wrong magnetic order, or give one to a crystal that really has none."], "caution": "The crystal's structure or ground state is in some doubt; see the notes after the results.", "values": {"filled_shells": {"Eu 5d": {"electrons_per_atom": 1.2, "centre_eV": null, "lower_mark_eV": null, "upper_mark_eV": -3.4}, "Eu 4f": {"electrons_per_atom": 7.0, "centre_eV": -0.18, "lower_mark_eV": -0.3, "upper_mark_eV": -0.1}, "I 5p": {"electrons_per_atom": 5.3, "centre_eV": -3.8, "lower_mark_eV": -4.7, "upper_mark_eV": -3.2}, "Br 4p": {"electrons_per_atom": 5.4, "centre_eV": -4.82, "lower_mark_eV": -5.5, "upper_mark_eV": -3.9}}, "shares_within_0.3_eV_of_the_valence_band_top_percent": {"Eu 4f": 99, "I 5p": 1}, "shares_within_0.3_eV_of_the_conduction_band_bottom_percent": {"Eu 5d": 84, "I 5p": 6, "Br 4p": 1, "Eu 4f": 1, "the rest": 9}, "shares_of_the_highest_filled_state_percent": {"Eu 4f": 95, "I 5p": 5}, "shares_of_the_lowest_empty_state_percent": {"Eu 5d": 86, "I 5p": 5, "Br 4p": 1, "the rest": 9}, "other_spins_edge_below_the_valence_band_top_eV": 2.75, "other_spins_edge_above_the_conduction_band_bottom_eV": 0.55, "top_and_bottom_have_opposite_spins": false}, "structure": {"cell": {"a": 4.607, "c": 26.904}, "sites": [["Eu", "1a", 0, 0, 0], ["Eu", "1a", 0, 0, 0.262], ["Eu", "1b", "1/3", "2/3", 0.4761], ["Eu", "1b", "1/3", "2/3", 0.7382], ["I", "1a", 0, 0, 0.5451], ["I", "1a", 0, 0, 0.8065], ["I", "1b", "1/3", "2/3", 0.0684], ["I", "1c", "2/3", "1/3", 0.1933], ["I", "1c", "2/3", "1/3", 0.67], ["I", "1c", "2/3", "1/3", 0.9319], ["Br", "1b", "1/3", "2/3", 0.3168], ["Br", "1c", "2/3", "1/3", 0.422]], "relaxed_in": "r²SCAN+rVV10", "starting_structure": "a calculated one from the Open Quantum Materials Database"}, "ground_state": {"method": "r²SCAN+rVV10", "program": "our DFT code", "energy_above_hull_meV_per_atom": 40, "magnetic_order": "ferromagnetic", "kind_of_order_is_decided_in_this_method": false}, "notes_on_the_results": {"notes": ["Part of Eu 5d lies far down, among the s bands, which pull its lower mark down to −14.4 eV, and can pull its centre too, which comes out at −5.62 eV, so neither is given as a value.", "The remaining notes are on the crystal's structure and ground state.", "The crystal's relaxation moved far from the starting structure.", "The magnetic order is undecided, since the lowest states are too close to rank with confidence."]}, "run_times": {"this_property": ["Our DFT code, r²SCAN+rVV10 single point with density of states (12 atoms, 192 k-points, 588-point k-mesh for the density of states, spin-polarised): 6.1 min on 16 vCPUs (Intel Xeon)."]}}